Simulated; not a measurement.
{"step": "H2* + F* → HF* + H*", "covered_by": "O*, 9 in the cell, or 8.0 a nm²", "face": "Mo(110)", "about": "Part of a network of reactions for the thermal atomic layer deposition of Mo on itself. The slab was cut from the crystal at rev-vdW-DF2's lattice (a = 3.149 Å), and is 6.7 Å thick, with its lowest 50% of atoms held. In rev-vdW-DF2's tests of this slab with Cl, CO and an adatom, a finer k-mesh than the energies' moved an energy of adsorption by up to 0.03 eV (1.5%), a wider cell (where the site was the same) by 0.02 eV (0.8%), and more held layers by 0.02 eV (0.9%), where the percentages are of those energies' mean size. ", "method": "Plane-wave PAW DFT in our DFT code. rev-vdW-DF2 made the structures and vibrations, from starts that learned potentials proposed, and r²SCAN+rVV10, optB88-vdW and RPBE are single points on those structures. optB88-vdW is close kin to rev-vdW-DF2, so their agreement shows little. RPBE has no dispersion, so it binds large fragments too weakly, to the slab and to each other. A star marks what is adsorbed. Energies are electronic, with no zero-point energy unless they say so. PET-MAD ran with D3 dispersion. The slab is Mo64, with its lowest 32 atoms held, in a cell of 1.12 nm² by 22.5 Å, with a dipole correction. Its k-mesh is 2×2 shifted for structures and 3×3 for energies, which are extrapolated from a Gaussian smearing of 0.2 eV. Each energy had a search for lower electronic states. rev-vdW-DF2's also tested for a magnet, and the other methods have spin only where it found one. In a bond or a structure the slab's atoms are marked (s) and the layer's (l), and z is from the slab's highest atom under the layer alone. Atoms count as bonded within 1.22 times the sum of their covalent radii plus 0.1 Å, and hollows of different stacking aren't told apart. Wavenumbers are with the slab held still, so by the reduced mass the stretch of a bond to one of its atoms is too low, by up to about half where that atom is much the lighter. The layer is held still too, so the stretch of a heavy atom's bond to one of its light atoms can be several times too low. The layer's copies are spectators, and whatever the equation names is added to them. Every structure has that same count, which stay whole on the slab but are arranged anew, and its energy is taken against the layer alone, as its own search arranged it, which needn't be the lowest way. What is added can squeeze the spectators into the rest of a small cell, which can cost more than on a wide face at this coverage. Only a metal atom that is added, bare or in a complex, may bond to spectators, and not if one of its ligands is their like. Any other bond to one counts as another species, and so as another step. Whether such a layer would form, or last at a process's temperature, isn't tested here. Each reactant and product is at its lowest found, in a cell of its own with the whole layer. But H2* was sought by landing the free molecule, so a lower form may lie behind a barrier. A path may pass through such a form, and the values still count from the given one.", "the_layer_alone_in_rev-vdW-DF2": {"copies_by_their_bonds": {"O to 3 Mo": 9}}, "search": "The learned potential PET-MAD began 18 scans and 40 guesses with the bonds half made, tried tops in 32 further arrangements of the spectators, and refined the lowest. DFT tried 2 of its lowest paths, and a lower one may exist. Moves between sites, of the spectators too, are taken to be faster than the step.", "known_errors": ["Against 15 barriers of small molecules on Ru, Rh, Ir and NiAl, derived from measurements (three are those of functionals that match molecular beams, one of them RPBE), the mean absolute error was 0.41 eV (46% of the mean size) in rev-vdW-DF2, 0.50 (55%) in r²SCAN+rVV10, 0.35 (39%) in optB88-vdW and 0.16 (18%) in RPBE. On average rev-vdW-DF2 put the 7 from the gas 0.56 eV (77%) too low, the 5 splittings on the surface 0.29 eV (31%) too low and the 3 recombinations 0.28 eV (22%) too high. In rev-vdW-DF2, 29 differences between them of over 0.2 eV (0.87 on average) were 58% off, and 86% had the right sign. So rev-vdW-DF2 missed our pass mark (0.2 eV and 25%, with differences under 50% off and 85% right in sign). RPBE met it. Trends between faces are barely tested. No measured case had a halogen, a precursor or a large ligand, or was on Mo or a silicide.", "That check is of clean faces. Among spectators only two values were checked, water's binding among O on Ru and CO's barrier to burning among O on Rh (with 0.44 of a layer, against the measured 0.5), and the mean absolute error was 0.18 eV (20% of the mean size) in rev-vdW-DF2, 0.33 (37%) in r²SCAN+rVV10, 0.18 (21%) in optB88-vdW and 0.27 (30%) in RPBE. These are too few for a pass.", "A lower arrangement may exist. A fragment that is no step's reactant has seldom had such a start.", "Of 161 random states and tops on covered faces, a search twice as long from another seed found one lower by over 0.1 eV for 29 (18%), by 1.12 eV at most, and only a higher one for 25. It found one for 1 of the 2 that had none.", "In 14 random cases with no spin in the narrower cells, VASP's r²SCAN+rVV10 gave the saddles' heights over their two ends within 0.008 eV of this program's on average (1.0% of their mean size), and 0.04 eV at worst."], "outcome": "The top is a saddle that was converged on DFT's forces, with a negative curvature along its mode. DFT relaxations from its two sides gave the structures before and after it. Those could stop at 0.05 eV/Å, so either may be a shelf and no true minimum.", "top_above_the_reactants_eV": {"covered": {"rev-vdW-DF2": 0.88, "optB88-vdW": 0.99, "RPBE": 1.01}}, "top_above_the_products_eV": {"covered": {"rev-vdW-DF2": 0.51, "r²SCAN+rVV10": 0.55, "optB88-vdW": 0.53, "RPBE": 0.58, "range": "0.07 eV, 13% of their mean size (0.04 eV without RPBE)"}}, "reaction_energy_eV": {"covered": {"optB88-vdW": 0.47, "RPBE": 0.43, "signs": "agree"}, "clean": {"rev-vdW-DF2": 0.67, "r²SCAN+rVV10": 0.75, "optB88-vdW": 0.74, "RPBE": 0.51}}, "rates": {"about": "By transition-state theory, at kT/h over the highest in free energy of the top and the two sides, with no tunnelling, diffusion or count of equivalent paths. Where two fragments meet, a constant is per site, and is to be multiplied by both coverages. The adsorbate's atoms vibrate harmonically on a rigid slab, with imaginary modes and those under 50 cm⁻¹ raised to that, which understates the entropy of what is loosely bound. They leave out the layer's own vibrations and the entropy of its arrangements.", "°C": [200, 300, 400], "forward": {"rev-vdW-DF2_zero_point_change_to_the_top_eV": -0.01, "rev-vdW-DF2_prefactor_over_the_top_at_300_°C_per_s": "6.4e+10", "log10_rate_constant_per_s": {"rev-vdW-DF2": [1.7, 3.2, 4.2], "r²SCAN+rVV10": [1.4, 2.9, 4.0], "optB88-vdW": [0.4, 2.1, 3.3], "RPBE": [0.3, 2.0, 3.2], "range": [1.4, 1.2, 1.0], "range_without_RPBE": [1.3, 1.1, 0.9]}}, "backward": {"rev-vdW-DF2_zero_point_change_to_the_top_eV": -0.13, "rev-vdW-DF2_prefactor_over_the_top_at_300_°C_per_s": "8.2e+12", "log10_rate_constant_per_s": {"rev-vdW-DF2": [8.7, 9.5, 10.1], "r²SCAN+rVV10": [8.3, 9.2, 9.8], "optB88-vdW": [8.6, 9.4, 10.0], "RPBE": [8.0, 8.9, 9.6], "range": [0.7, 0.6, 0.5], "range_without_RPBE": [0.4, 0.3, 0.3]}}}, "in_rev-vdW-DF2": {"apart": {"H2*": "it lies clear of the slab", "F*": "F to 3 Mo", "HF*": "F to 1 Mo", "H*": "H to 3 Mo"}, "along_the_path": {"before": {"eV_against_the_top_on_the_structures_mesh": -0.74, "parting_H1–H2_Å": 0.83, "forming_H1–F3_Å": 2.69, "bonded": "H to 1 Mo (×2); F to 2 Mo"}, "top": {"eV_against_the_top_on_the_structures_mesh": 0.0, "parting_H1–H2_Å": 1.05, "forming_H1–F3_Å": 1.2, "bonded": "H to 2 Mo; F to 2 Mo"}, "after": {"eV_against_the_top_on_the_structures_mesh": -0.48, "parting_H1–H2_Å": 3.35, "forming_H1–F3_Å": 0.99, "bonded": "H to 3 Mo; F to 1 Mo"}}, "at_the_top": {"bonds_to_the_slab_Å": {"H2–Mo(s)": [2.01, 2.05], "F3–Mo(s)": [2.31, 2.43]}, "own_bonds_Å": {"H1–F3": 1.2}, "bader_charge_e": -0.62, "bader_charges_e": {"H1": 0.45, "H2": -0.38, "F3": -0.69}, "work_function_eV": {"the_layer_alone": 5.43, "with_it": 5.57}, "wavenumbers_cm-1": "792i 126 158 397 519 804 1080 1257 1346", "to_the_nearest_spectators_Å": ["F3–O(l) 2.93", "H2–O(l) 2.93", "H2–O(l) 2.99"], "structure_Å": "H1 0.00 0.00 1.62; H2 -1.02 0.03 1.37; F3 1.18 -0.01 1.77; Mo(s) -0.87 -1.23 -0.19; Mo(s) -1.67 1.31 -0.10; Mo(s) 2.02 -1.13 -0.06; Mo(s) 1.25 1.37 -0.22; O(l) 1.67 -2.80 1.01; O(l) -1.01 -2.88 1.04; O(l) -1.26 2.99 0.98"}}, "notes": ["H2* is bound differently on the clean face (H to 1 Mo (×2)), so the two faces' values are of unlike states.", "The clean face's top is no saddle."], "doubts": ["Some of these results are doubtful; see the notes after them."], "notes_on_the_results": {"doubts": ["On PET-MAD 17 of 40 starts of H2* on the clean face broke up, so it may split as it lands. Its state is only the lowest that stayed whole."]}, "run_times": ["a search for a fragment's layers with the learned potential PET-MAD (89 atoms): 1,288 s on 16 vCPUs (AMD EPYC).", "anneals by molecular dynamics, and relaxations with a learned potential, and not DFT (73 atoms): 126 s on one shared H100.", "relaxations with a learned potential, and not DFT (73 atoms): 1 s on one shared H100.", "rev-vdW-DF2 relaxation of a slab in our DFT code, 5 runs (73 atoms): 36 to 80 s each on 16 vCPUs (AMD EPYC).", "rev-vdW-DF2 single point on a slab in our DFT code, with a search for lower electronic states, 3 runs (73 to 76 atoms): 18 to 374 s each on 16 vCPUs (AMD EPYC).", "a search for a fragment's poses with the learned potential PET-MAD (66 atoms): 113 s on 16 vCPUs (AMD EPYC).", "a search for a step's saddles with the learned potential PET-MAD, 2 runs (67 to 76 atoms): 1,299 to 1,407 s each on 16 vCPUs (AMD EPYC).", "a search for a fragment's poses among spectators with the learned potential PET-MAD (75 atoms): 212 s on 16 vCPUs (AMD EPYC).", "rev-vdW-DF2 search for a saddle and its ends in our DFT code, with the learned potential PET-MAD choosing the steps (76 atoms): 1,209 s on 16 vCPUs (AMD EPYC).", "r²SCAN+rVV10 single point on a slab in our DFT code, with a search for lower electronic states, 2 runs (73 to 76 atoms): 95 to 158 s each on 16 vCPUs (AMD EPYC).", "optB88-vdW single point on a slab in our DFT code, with a search for lower electronic states, 2 runs (73 to 76 atoms): 36 to 92 s each on 16 vCPUs (AMD EPYC).", "RPBE single point on a slab in our DFT code, with a search for lower electronic states, 2 runs (73 to 76 atoms): 32 to 40 s each on 16 vCPUs (AMD EPYC).", "rev-vdW-DF2 force constants of an adsorbate by finite differences in our DFT code (76 atoms): 297 s on 16 vCPUs (AMD EPYC)."]}